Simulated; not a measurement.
{"formula": "AgGaSe2", "space_group": "I-42d", "property": "spontaneous polarisation and its reversal", "method": {"name": "the symmetry of the structure as r²SCAN+rVV10 relaxed it, within 0.03 Å", "program": "dft", "known_error": "A shallow polar well can be lost in this method, as that of SbSI, a real ferroelectric, was in our tests."}, "notes": ["The remaining notes are on the crystal's structure and ground state.", "r²SCAN+rVV10 puts Cu's and Ag's filled d levels too high, so such a compound's gap is typically 0.6 to 1.1 eV too narrow, and can close."], "structure": {"cell": {"a": 5.989, "c": 10.916}, "sites": [["Ag", "4a", 0, 0, 0], ["Ga", "4b", 0, 0, 0.5], ["Se", "8d", 0.2813, 0.25, 0.125]], "relaxed_in": "r²SCAN+rVV10", "starting_structure": "a calculated one from the Open Quantum Materials Database"}, "values": {"spontaneous_polarisation_μC_per_cm2": 0}, "ground_state": {"method": "r²SCAN+rVV10", "program": "dft", "energy_above_hull_meV_per_atom": 0, "magnetic_order": "none"}, "notes_on_the_results": {"notes": ["The polar starting structure relaxes into one that isn't polar, and so has nothing to reverse.", "The remaining notes are on the crystal's structure and ground state.", "The crystal's relaxation began in space group Cc with 8 atoms in the primitive cell, and ended within 0.03 Å of the higher symmetry of space group I-42d.", "An estimate puts this formula's other structure higher. It rests on a stored DFT result in the DFT code's r²SCAN+rVV10."]}}